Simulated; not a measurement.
{"film": "amorphous InGaZnO₄ (cooled at 3 K/ps)", "defect": "one H in an oxygen vacancy", "method": "Plane-wave PAW DFT in VASP 6.6.1, with the potentials In_d, Ga_d_GW, Zn, O and H, at 450 eV, in a periodic amorphous cell of about 72 metal atoms, made self-consistent at the one k-point (¼, ¼, ¼). Each run begins with a rough one in PBEsol, which in a charged cell gives a BRMIX warning, as it starts from neutral atoms. Every run is a single point at a structure that r²SCAN relaxed in our DFT code, in a cell that a learned potential had quenched. A defect's structure is a minimum from a search about one site. It needn't be the lowest there, nor its charge the stable one. The cell has one defect for about 100 O, and a uniform background cancels any charge. Its O are matched to the perfect film's by the least movement, which also names any vacant site, and a distance from the defect is from the nearest of that site and its H. r²SCAN and LAK are meta-GGAs, and HSE06 is a screened hybrid. A shift is a core electron's binding energy, as XPS sees it, less its element's mean in the perfect cell. An initial-state shift has no hole, and is that of the depth of r²SCAN's 1s level, for the metals too. A shift with the hole comes from the cost in total energy of taking an electron from one atom's O 1s, In 3d, Ga 2p or Zn 2p shell and out of the cell, while the valence electrons relax, without spin, and the atoms and the other core electrons are held. That cost less the 1s level's depth is set against its mean over eight O, or two atoms of that metal, drawn at random from the perfect cell, and the difference is added to the initial-state shift. A defect's cell is aligned with the perfect one on the levels of the half of the atoms that lie furthest from the defect. The atoms described are any hydroxyl's O, the nearest metal to any H on metal and, where electrons are trapped, the nearby metal or pair of metals whose spheres gain most s electrons in r²SCAN. Beside an H, those must also match the metals that hold the electrons in our DFT code. If that leaves no O or no metal, the most changed one is added, which is that within 4 Å whose 1s level the defect moves most, up or down. In, Ga and Zn count as bonded to O within 2.65, 2.35 and 2.5 Å, and to H within 2.45, 2.2 and 2.25, and H to O within 1.3.", "film's_making": "The film is modelled by 8 cubic, periodic and stoichiometric cells of 168 atoms, with no surface and no hydrogen of their own. A learned potential cooled each from a melt, at 3 K/ps from 1,900 to 700 K, at no pressure. r²SCAN relaxed the cells to zero pressure, though a cube keeps a shear stress of about 1 GPa, and aged them: it put a vacancy (neutral, and +2) or a proton at each O, or a hydride beside each metal atom, relaxed, undid that and relaxed again, and kept any form that was over 0.04 eV lower with no O–O or metal–metal bond. A wider search can still find lower ones. A sputtered or ALD film isn't made so, and its structure may differ.", "known_errors": "An initial-state shift can have the wrong sign beside a defect: in our first 450 or so defects, r²SCAN's hole added 0.4 to 1.0 eV at a hydroxyl, and took 0.3 to 1.0 eV from a metal with trapped electrons, 0.2 ± 0.1 from a hydride's metal and 0.1 ± 0.2 from an O beside a vacancy. Beside a charged defect that was alone, with no free carriers, the shifts would be roughly 0.2 eV higher for each positive charge and lower for each negative one, which can be 100% of them, and that isn't added. The few drawn atoms leave the zero of the shifts with a hole unsure by about 0.04 eV, or 8% of a shift of 0.5 eV. In five defects' cells, a cutoff of 600 eV or four k-points moved r²SCAN's shifts by at most 0.01 eV, or 2% of their mean size. Between gases, such shifts were within about 5% of those of PySCF with all electrons, though each metal had only two or three gases. No larger cell was tried, and no second code has repeated a film.", "lab_check": "Against hydroxyls' measured O 1s shifts in eight crystalline hydroxides and oxyhydroxides, r²SCAN's were 14% (0.16 eV) off on average, mostly too small, which passes our bar of 25%. LAK's and HSE06's were 12% off. In amorphous InGaZnO₄, ZnGa₂O₄ and ZnAl₂O₄, seven separations of O 1s from a metal's line, less the same in that metal's own oxide, were 92% (0.23 eV) off in r²SCAN, which misses that bar, though the sources themselves scatter by 0.1 to 0.3 eV. The shifts of metal–metal bonds in GaSe and InSe had the right sign and were 33% too small, but are too few for a test. No shift at a vacancy or a hydride was checked.", "series": "XPS shifts: single H atoms in oxygen vacancies in amorphous InGaZnO₄ (cooled at 3 K/ps)", "cell": {"name": "cell 5, site 91", "atoms_with_no_defect": "In24 Ga24 Zn24 O96", "side_Å": 12.88, "film's_density_g/cm³": 5.88}, "charge": "−1", "hydrogen_is": "H on metal", "metals_about_the_vacant_site_in_the_perfect_film": "InGaZn", "atoms_within_4_Å_of_the_defect_or_described_below,_by_their_numbers_in_this_cell,_xyz_in_Å": "the vacant site: -1.23 0.43 -0.80; H 167: 0.00 0.00 0.00; Zn 49: -0.44 1.30 0.93; In 12: -1.56 1.81 -1.77; Zn 57: -0.28 -1.26 1.19; Ga 33: -2.85 -0.42 -0.67; O 145: -1.79 2.65 0.35; O 123: -1.26 0.17 2.34; O 159: -2.12 -2.05 -0.17; O 72: 1.63 -1.53 1.57; O 82: 0.64 -2.51 -1.01; Ga 42: 0.94 -1.20 -2.32; O 84: 2.72 0.05 -0.82; O 139: 1.19 2.19 1.44; O 147: -0.78 -1.61 -3.02; O 166: -3.92 0.29 0.76; O 105: 1.17 0.55 -2.86; O 141: -3.65 2.33 -1.92; Zn 53: -4.02 2.19 0.04; Ga 43: 2.47 1.66 -1.67; O 125: -4.37 -0.77 -1.78; O 138: 1.11 2.94 -1.57; In 23: 3.41 -0.33 1.12; O 104: -1.17 2.87 -3.54; O 153: -1.06 -2.79 2.22; Zn 59: -4.18 0.67 -3.07; Ga 37: -1.58 -0.78 -4.41; In 21: 2.10 -3.26 0.43; In 11: -1.25 -3.33 -1.82; O 144: -2.85 0.51 -4.43", "about_this_form": ["A wider search in r²SCAN has since found a lower form at this site and charge.", "Its H is bonded as at charge +1, and metals nearby trap the two further electrons. Except in Ga-rich films with no In, such forms nearly always lie over their site's form at +1 in HSE06, even with the Fermi level at the conduction edge."], "atoms": [{"line": "O 1s of atom 138", "is": "the most changed O within 4 Å", "neighbours_(and_how_many_O_each_metal_has)": "Ga at 1.87 Å (5 O), Zn at 1.95 Å (4 O), In at 2.18 Å (6 O)", "from_the_defect_Å": 3.51, "in_the_perfect_film": "Ga at 1.94 Å (5 O), Zn at 2.00 Å (4 O), In at 2.23 Å (6 O), In at 2.35 Å (5 O)", "moved_from_there_Å": 0.15, "initial-state_shift_in_r²SCAN_eV": -0.17, "of_which_the_change_from_the_perfect_film_eV": -0.55, "shift_with_the_hole_eV": {"r²SCAN": -0.37, "LAK": -0.37, "HSE06": -0.39}}, {"line": "Zn 2p of atom 49", "is": "the nearest metal to an H on metal", "neighbours": "O at 1.93, 1.99 and 2.00 Å; H at 1.66 Å; nearest metal Zn at 2.58 Å", "from_the_defect_Å": 1.66, "in_the_perfect_film": "O at 1.92, 1.93, 2.02 and 2.06 Å; nearest metal Zn at 2.85 Å", "moved_from_there_Å": 0.19, "initial-state_shift_in_r²SCAN_eV": 0.43, "of_which_the_change_from_the_perfect_film_eV": 0.15, "shift_with_the_hole_eV": {"r²SCAN": 0.02, "LAK": -0.01, "HSE06": 0.0}}, {"line": "In 3d of atom 12", "is": "a metal with a share of the trapped electrons", "neighbours": "O at 2.10, 2.16 and 2.29 Å; nearest metal Ga at 2.80 Å", "from_the_defect_Å": 1.72, "in_the_perfect_film": "O at 2.05, 2.12, 2.18, 2.18 and 2.35 Å; nearest metal Zn at 2.90 Å", "moved_from_there_Å": 0.61, "s_electrons_gained_in_r²SCAN": 0.15, "initial-state_shift_in_r²SCAN_eV": 0.49, "of_which_the_change_from_the_perfect_film_eV": 0.05, "shift_with_the_hole_eV": {"r²SCAN": -0.09, "LAK": -0.07, "HSE06": -0.08}}, {"line": "Ga 2p of atom 33", "is": "a metal with a share of the trapped electrons", "neighbours": "O at 1.86, 1.91 and 1.93 Å; nearest metal In at 2.80 Å", "from_the_defect_Å": 1.83, "in_the_perfect_film": "O at 1.83, 1.87, 1.88 and 1.88 Å; nearest metal Zn at 2.99 Å", "moved_from_there_Å": 0.2, "s_electrons_gained_in_r²SCAN": 0.08, "initial-state_shift_in_r²SCAN_eV": 0.31, "of_which_the_change_from_the_perfect_film_eV": 0.11, "shift_with_the_hole_eV": {"r²SCAN": -0.36, "LAK": -0.37, "HSE06": -0.34}}], "other_atoms_within_4_Å": {"columns": "the atom (and its neighbours), its distance from the defect in Å, its initial-state shift in r²SCAN, and the change in that from the perfect film, in eV", "rows": ["Zn 57 (4 O and 1 H, was 5 O) 1.76 0.14 -0.03", "O 145 (InGaZn2) 2.56 0.19 -0.10", "O 123 (InZn3) 2.66 -0.17 -0.40", "O 159 (InGa2Zn) 2.71 0.25 -0.04", "O 72 (In3Zn) 2.73 -0.35 -0.06", "O 82 (In2Ga, was In2GaZn) 2.78 -0.32 -0.24", "Ga 42 (4 O) 2.78 0.23 -0.04", "O 84 (InGa2) 2.84 0.11 -0.15", "O 139 (InGaZn) 2.88 -0.14 -0.17", "O 147 (InGa2) 3.05 0.24 -0.01", "O 166 (In2GaZn) 3.12 0.29 -0.10", "O 105 (Ga2Zn) 3.14 -0.44 -0.04", "O 141 (InZn3) 3.27 -0.42 -0.22", "Zn 53 (5 O) 3.40 -0.09 0.01", "Ga 43 (5 O) 3.41 -0.18 -0.26", "O 125 (InGaZn2) 3.50 0.22 -0.11", "In 23 (5 O) 3.61 -0.10 -0.05", "O 104 (InGaZn) 3.67 0.19 -0.09", "O 153 (Ga2Zn) 3.72 -0.03 0.11", "Zn 59 (4 O) 3.72 0.21 0.06", "Ga 37 (4 O) 3.82 0.02 0.05", "In 21 (6 O) 3.90 -0.48 -0.02", "In 11 (6 O) 3.90 -0.05 -0.13", "O 144 (GaZn2) 3.98 -0.01 -0.01"]}, "initial-state_shifts_in_r²SCAN_of_the_cell's_95_O": {"mean_change_from_the_perfect_film_of_the_16_within_4_Å_eV": -0.14, "greatest_eV": {"here": 0.78, "at_the_same_sites_in_the_perfect_film": 0.79}, "number_over_+0.8_eV": {"here": 0, "at_the_same_sites_in_the_perfect_film": 0}}, "rough_addition_to_the_shifts_beside_the_defect_if_it_were_alone,_with_no_background_or_free_carriers,_as_a_point_charge_in_the_film's_calculated_static_permittivity_eV": -0.2, "mean_seconds_for_one_hole_on_16_vCPUs,_with_the_last_two_starting_from_r²SCAN's_orbitals": {"the start in PBEsol": 259, "r²SCAN": 454, "LAK": 534, "HSE06": 2653}, "run_times": ["r²SCAN ground state, with core levels and field gradients, in VASP, 2 runs (168 atoms): 785 to 863 s each on 16 vCPUs (AMD EPYC, Intel Xeon).", "single points with a core hole in r²SCAN, then LAK, then HSE06, in VASP, 4 runs (168 atoms): 3,620 to 4,159 s each on 16 vCPUs (AMD EPYC, Intel Xeon).", "LAK ground state, with core levels and field gradients, in VASP (168 atoms): 943 s on 16 vCPUs (AMD EPYC).", "HSE06 ground state, with core levels and field gradients, in VASP (168 atoms): 3,441 s on 16 vCPUs (Intel Xeon)."]}